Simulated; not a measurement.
{"film": "amorphous In–Ga–Zn oxide (In:Ga:Zn = 1:4:1)", "defect": "one H in an oxygen vacancy", "method": "Plane-wave PAW DFT in VASP 6.6.1, with the potentials In_d, Ga_d_GW, Zn, O and H, at 450 eV, in a periodic amorphous cell of about 72 metal atoms, made self-consistent at the one k-point (¼, ¼, ¼). Each run begins with a rough one in PBEsol, which in a charged cell gives a BRMIX warning, as it starts from neutral atoms. Every run is a single point at a structure that r²SCAN relaxed in our DFT code, in a cell that a learned potential had quenched. A defect's structure is a minimum from a search about one site. It needn't be the lowest there, nor its charge the stable one. The cell has one defect for about 100 O, and a uniform background cancels any charge. Its O are matched to the perfect film's by the least movement, which also names any vacant site, and a distance from the defect is from the nearest of that site and its H. r²SCAN and LAK are meta-GGAs, and HSE06 is a screened hybrid. A shift is a core electron's binding energy, as XPS sees it, less its element's mean in the perfect cell. An initial-state shift has no hole, and is that of the depth of r²SCAN's 1s level, for the metals too. A shift with the hole comes from the cost in total energy of taking an electron from one atom's O 1s, In 3d, Ga 2p or Zn 2p shell and out of the cell, while the valence electrons relax, without spin, and the atoms and the other core electrons are held. That cost less the 1s level's depth is set against its mean over eight O, or two atoms of that metal, drawn at random from the perfect cell, and the difference is added to the initial-state shift. A defect's cell is aligned with the perfect one on the levels of the half of the atoms that lie furthest from the defect. The atoms described are any hydroxyl's O, the nearest metal to any H on metal and, where electrons are trapped, the nearby metal or pair of metals whose spheres gain most s electrons in r²SCAN. Beside an H, those must also match the metals that hold the electrons in our DFT code. If that leaves no O or no metal, the most changed one is added, which is that within 4 Å whose 1s level the defect moves most, up or down. In, Ga and Zn count as bonded to O within 2.65, 2.35 and 2.5 Å, and to H within 2.45, 2.2 and 2.25, and H to O within 1.3.", "film's_making": "The film is modelled by 8 cubic, periodic and stoichiometric cells of 174 atoms, with no surface and no hydrogen of their own. A learned potential cooled each from a melt, at 10 K/ps from 1,900 to 700 K, at no pressure. r²SCAN relaxed the cells to zero pressure, though a cube keeps a shear stress of about 1 GPa, and aged them: it put a vacancy (neutral, and +2) or a proton at each O, or a hydride beside each metal atom, relaxed, undid that and relaxed again, and kept any form that was over 0.04 eV lower with no O–O or metal–metal bond. A wider search can still find lower ones. A sputtered or ALD film isn't made so, and its structure may differ.", "known_errors": "An initial-state shift can have the wrong sign beside a defect: in our first 450 or so defects, r²SCAN's hole added 0.4 to 1.0 eV at a hydroxyl, and took 0.3 to 1.0 eV from a metal with trapped electrons, 0.2 ± 0.1 from a hydride's metal and 0.1 ± 0.2 from an O beside a vacancy. Beside a charged defect that was alone, with no free carriers, the shifts would be roughly 0.2 eV higher for each positive charge and lower for each negative one, which can be 100% of them, and that isn't added. The few drawn atoms leave the zero of the shifts with a hole unsure by about 0.04 eV, or 8% of a shift of 0.5 eV. In five defects' cells, a cutoff of 600 eV or four k-points moved r²SCAN's shifts by at most 0.01 eV, or 2% of their mean size. Between gases, such shifts were within about 5% of those of PySCF with all electrons, though each metal had only two or three gases. No larger cell was tried, and no second code has repeated a film.", "lab_check": "Against hydroxyls' measured O 1s shifts in eight crystalline hydroxides and oxyhydroxides, r²SCAN's were 14% (0.16 eV) off on average, mostly too small, which passes our bar of 25%. LAK's and HSE06's were 12% off. In amorphous InGaZnO₄, ZnGa₂O₄ and ZnAl₂O₄, seven separations of O 1s from a metal's line, less the same in that metal's own oxide, were 92% (0.23 eV) off in r²SCAN, which misses that bar, though the sources themselves scatter by 0.1 to 0.3 eV. The shifts of metal–metal bonds in GaSe and InSe had the right sign and were 33% too small, but are too few for a test. No shift at a vacancy or a hydride was checked.", "series": "XPS shifts: single H atoms in oxygen vacancies in amorphous In–Ga–Zn oxide (In:Ga:Zn = 1:4:1)", "cell": {"name": "cell 5, site 136", "atoms_with_no_defect": "In12 Ga48 Zn12 O102", "side_Å": 12.86, "film's_density_g/cm³": 5.53}, "charge": "+1", "hydrogen_is": "H on metal", "metals_about_the_vacant_site_in_the_perfect_film": "InGa2", "atoms_within_4_Å_of_the_defect_or_described_below,_by_their_numbers_in_this_cell,_xyz_in_Å": "the vacant site: -0.11 0.06 0.21; H 173: 0.00 0.00 0.00; Ga 27: 0.40 -1.69 -0.07; Ga 41: -0.20 1.25 -1.22; In 11: -0.98 1.02 2.27; O 101: -2.47 1.02 0.78; O 106: 1.06 0.71 2.47; O 80: 0.60 -1.97 1.80; O 105: -1.76 0.51 -1.96; O 111: 1.15 0.75 -2.31; O 152: 1.68 -2.01 -1.24; O 112: -1.12 -2.69 -0.52; O 123: -0.12 3.06 -0.80; Ga 28: -3.16 0.17 -0.73; O 136: 2.45 2.25 0.19; Ga 14: 1.59 -0.95 3.04; O 93: -0.19 3.01 2.08; Zn 66: 2.28 -0.92 -2.84; O 98: -0.64 -1.77 -3.30; O 135: -1.18 -0.32 3.85; O 147: 3.79 -0.59 0.07; Ga 42: -0.76 -3.14 2.48; Ga 22: -1.35 -0.07 -3.75", "atoms": [{"line": "O 1s of atom 101", "is": "the most changed O within 4 Å", "neighbours_(and_how_many_O_each_metal_has)": "Ga at 1.87 Å (4 O), In at 2.11 Å (5 O), In at 2.22 Å (5 O)", "from_the_defect_Å": 2.62, "in_the_perfect_film": "Ga at 1.85 Å (4 O), In at 2.13 Å (5 O), In at 2.14 Å (5 O)", "moved_from_there_Å": 0.17, "initial-state_shift_in_r²SCAN_eV": 0.4, "of_which_the_change_from_the_perfect_film_eV": 0.45, "shift_with_the_hole_eV": {"r²SCAN": 0.21, "LAK": 0.25, "HSE06": 0.24}}, {"line": "Ga 2p of atom 27", "is": "the nearest metal to an H on metal", "neighbours": "O at 1.77, 1.87 and 1.90 Å; H at 1.74 Å; nearest metal Ga at 3.15 Å", "from_the_defect_Å": 1.74, "in_the_perfect_film": "O at 1.78, 1.84, 1.91 and 1.93 Å; nearest metal Ga at 3.15 Å", "moved_from_there_Å": 0.04, "initial-state_shift_in_r²SCAN_eV": 0.59, "of_which_the_change_from_the_perfect_film_eV": 0.61, "shift_with_the_hole_eV": {"r²SCAN": 0.37, "LAK": 0.35, "HSE06": 0.41}}], "other_atoms_within_4_Å": {"columns": "the atom (and its neighbours), its distance from the defect in Å, its initial-state shift in r²SCAN, and the change in that from the perfect film, in eV", "rows": ["Ga 41 (3 O and 1 H, was 4 O) 1.76 0.67 0.72", "In 11 (5 O) 2.44 0.42 0.38", "O 106 (In2Ga, was In2GaZn) 2.64 -0.03 0.13", "O 80 (Ga3) 2.68 0.89 0.16", "O 105 (Ga3) 2.68 0.62 0.27", "O 111 (Ga2Zn) 2.69 -0.46 0.14", "O 152 (GaZn2) 2.90 -0.52 0.16", "O 112 (InGa2Zn) 2.96 0.53 0.11", "O 123 (InGa2Zn) 3.16 0.49 0.15", "Ga 28 (4 O) 3.20 0.34 0.18", "O 136 (In2Ga) 3.34 -0.15 -0.02", "Ga 14 (4 O) 3.45 0.25 0.00", "O 93 (InGa2) 3.49 0.49 0.11", "Zn 66 (5 O) 3.76 -0.36 0.05", "O 98 (Ga3) 3.80 0.31 0.02", "O 135 (InGa2) 3.82 -0.28 0.07", "O 147 (Ga2Zn) 3.84 -0.17 -0.01", "Ga 42 (4 O) 3.98 0.01 0.02", "Ga 22 (4 O) 3.99 0.38 0.11"]}, "initial-state_shifts_in_r²SCAN_of_the_cell's_101_O": {"mean_change_from_the_perfect_film_of_the_13_within_4_Å_eV": 0.13, "greatest_eV": {"here": 1.17, "at_the_same_sites_in_the_perfect_film": 1.21}, "number_over_+0.8_eV": {"here": 4, "at_the_same_sites_in_the_perfect_film": 3}}, "rough_addition_to_the_shifts_beside_the_defect_if_it_were_alone,_with_no_background_or_free_carriers,_as_a_point_charge_in_the_film's_calculated_static_permittivity_eV": 0.22, "mean_seconds_for_one_hole_on_16_vCPUs,_with_the_last_two_starting_from_r²SCAN's_orbitals": {"the start in PBEsol": 284, "r²SCAN": 516, "LAK": 458, "HSE06": 3024}, "run_times": ["r²SCAN ground state, with core levels and field gradients, in VASP, 2 runs (174 atoms): 490 to 637 s each on 16 vCPUs (Intel Xeon).", "single points with a core hole in r²SCAN, then LAK, then HSE06, in VASP, 2 runs (174 atoms): 4,275 to 4,294 s each on 16 vCPUs (AMD EPYC).", "LAK ground state, with core levels and field gradients, in VASP (174 atoms): 866 s on 16 vCPUs (AMD EPYC).", "HSE06 ground state, with core levels and field gradients, in VASP (174 atoms): 3,443 s on 16 vCPUs (AMD EPYC)."]}